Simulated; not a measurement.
{"material": "amorphous Al₈₆La₈Y₆ oxynitride with 30% N", "family": "amorphous high-κ oxides", "design": {"base": "Al", "second": "Y", "second_percent": 6, "third": "La", "third_percent": 8, "fourth": null, "fourth_percent": 0, "nitrogen": 30}, "nominal_atomic_percent": {"Al": 37.32, "La": 3.47, "N": 16.98, "O": 39.62, "Y": 2.6}, "method": "One cell of this glass, which learned potentials quenched from the melt and DFT then relaxed. One cell's values scatter about the glass's. Springs kept the hot anions from pairing. So fast a quench leaves more disorder than a real glass has, and the composition may really crystallise or unmix. VASP then calculated the cells in r²SCAN+rVV10 at one k-point, without spin. A cell counts as relaxed if no force is over 0.15 eV/Å. A learned potential proposes how the ions follow a strain or a field, and directions in which it slides are pinned. That can leave one cell's modulus a fifth too high. The moduli are Voigt's averages, an upper bound. Neighbours are counted within 1.32 times the cation's usual distance to its three nearest anions, and their means are over the cations. The mean bond length averages each kind of bond's median. The formation energy is from the elements' crystals and molecules, whose runs had their own cutoff and k-meshes, with no correction. The electrons' responses are plain r²SCAN's. The spectrum is of independent electrons on a finer mesh, with the empty bands raised by HSE06's shift. Tauc's line is fitted where α is 30,000 to 200,000 per cm, and no gap is given where it ends well below the cells' lowest transitions. The index is at 633 nm, from ε∞ in a finite field, with that spectrum's dispersion.", "check_against_measurements": {"summary": "Against measurements on dense films and bulk glasses of oxides and oxynitrides, this method's mean error, and its root-mean-square error in a change, were: density 1% low and 5% (45 cases); Young's modulus 18% low and 21% (29 cases); index 1% high and 3% (34 cases); dielectric constant κ 3% low and 37% (76 cases); Tauc gap 13% low and 23% (31 cases, and 1 with no value). Over amorphous materials of all sorts, they were 1% high and 2% for 50 bond lengths, and 1% high and 13% for 53 coordination numbers. No formation energy or thermal conductivity was compared.", "properties": {"density": {"bar": "met", "least_change_taken_as_resolved": "12%"}, "Young's modulus": {"bar": "missed, with an error in a change of 21% (23% among films), against a bar of 11% and 64% for predicting no change", "least_change_taken_as_resolved": "26%"}, "refractive index": {"bar": "missed, with an error in a change of 4.1% among films, against a bar of 3.5% and 19% for predicting no change", "least_change_taken_as_resolved": "7%"}, "dielectric constant κ": {"bar": "missed, with an error in a change of 37% (45% among films), against a bar of 15% and 90% for predicting no change", "least_change_taken_as_resolved": "57%"}, "Tauc gap": {"bar": "missed, with an error in a change of 23%, against a bar of 9% and 39% for predicting no change", "least_change_taken_as_resolved": "26%"}, "mean bond length": {"bar": "missed, with an error in a change of 2.7% among films, against a bar of 2% and 22% for predicting no change", "least_change_taken_as_resolved": "4%"}, "mean coordination number": {"bar": "missed, with an error in a change of 13% (15% among films), against a bar of 10% and 69% for predicting no change", "least_change_taken_as_resolved": "17%"}}}, "atoms_in_the_cell": {"Al": 37, "La": 3, "N": 17, "O": 39, "Y": 3}, "density_g_per_cm3": 3.618, "youngs_modulus_gpa": 157.43, "mean_coordination": 4.581, "mean_bond_length_angstrom": 1.973, "formation_energy_ev_per_atom": -2.667, "bulk_modulus_gpa": 118.424, "shear_modulus_gpa": 61.571, "failures": [], "structure_from_the_learned_potential": {"cubic_cell_side_angstrom": 10.546, "positions_angstrom": {"Al": [[6.607, 10.406, 8.055], [7.011, 6.937, 4.67], [3.674, 2.618, 10.114], [9.87, 3.739, 5.086], [10.32, 0.453, 4.448], [8.189, 7.686, 8.498], [3.95, 3.718, 4.401], [8.492, 7.826, 0.64], [1.236, 2.193, 0.085], [0.424, 10.428, 1.592], [2.605, 1.259, 5.302], [1.8, 5.135, 9.854], [4.996, 2.505, 7.51], [10.02, 3.861, 8.427], [0.028, 9.614, 9.745], [4.224, 6.714, 5.501], [9.983, 6.792, 6.102], [1.279, 2.746, 3.001], [6.676, 4.655, 3.812], [4.57, 9.439, 5.961], [3.712, 10.433, 8.98], [5.42, 3.049, 1.689], [1.199, 1.377, 8.277], [4.425, 5.425, 8.525], [3.221, 0.386, 1.117], [10.349, 5.363, 1.548], [7.072, 5.119, 9.925], [9.847, 7.973, 3.349], [8.893, 2.892, 2.857], [1.53, 5.796, 3.96], [7.774, 9.276, 5.486], [5.878, 8.819, 10.492], [9.296, 10.415, 7.365], [8.105, 10.289, 2.373], [5.379, 5.968, 1.619], [1.538, 9.317, 6.765], [2.103, 9.0, 3.999]], "La": [[5.221, 8.766, 2.897], [8.344, 1.998, 10.309], [6.502, 1.605, 4.846]], "N": [[5.419, 3.44, 3.427], [0.364, 5.289, 5.3], [10.28, 2.252, 3.911], [5.642, 8.0, 5.206], [1.4, 10.334, 5.103], [2.538, 1.188, 9.586], [9.885, 9.83, 2.969], [0.003, 2.379, 9.32], [0.448, 10.253, 8.042], [1.498, 1.378, 1.696], [4.15, 9.584, 0.008], [8.714, 7.641, 4.784], [2.477, 2.764, 4.29], [6.08, 4.452, 0.766], [7.269, 9.12, 1.222], [4.473, 1.777, 0.966], [8.173, 3.822, 4.289]], "O": [[6.253, 5.468, 5.366], [3.751, 5.941, 7.017], [6.143, 5.423, 8.45], [9.37, 3.862, 1.429], [3.893, 6.672, 2.368], [9.765, 0.23, 0.331], [6.578, 6.286, 2.992], [7.813, 6.67, 10.066], [3.217, 5.417, 4.607], [0.873, 6.099, 0.379], [0.977, 4.803, 8.351], [8.369, 4.12, 9.153], [9.548, 3.442, 6.795], [7.14, 10.01, 3.876], [3.312, 9.573, 7.418], [6.646, 2.539, 6.98], [4.204, 0.417, 5.08], [3.245, 8.256, 5.12], [1.997, 1.997, 6.863], [2.285, 3.641, 0.111], [8.12, 0.647, 8.431], [8.781, 6.352, 7.386], [3.278, 6.053, 9.687], [5.113, 0.888, 8.381], [0.727, 7.832, 6.565], [1.215, 9.242, 0.467], [4.226, 3.574, 8.716], [4.308, 3.223, 6.076], [1.087, 7.537, 3.51], [8.424, 8.895, 7.173], [9.423, 6.938, 1.924], [1.028, 4.646, 2.673], [6.304, 10.174, 6.36], [6.559, 8.836, 8.877], [8.991, 0.222, 5.639], [5.341, 7.269, 0.485], [7.882, 1.553, 2.221], [2.965, 9.597, 2.523], [9.381, 8.378, 9.695]], "Y": [[2.882, 7.666, 0.663], [2.148, 4.283, 6.523], [7.528, 4.514, 6.925]]}}, "structure_relaxed_by_dft": {"cubic_cell_side_angstrom": 10.53, "positions_angstrom": {"Al": [[6.58, 10.38, 8.057], [7.044, 6.903, 4.646], [3.682, 2.612, 10.098], [9.88, 3.739, 5.089], [10.291, 0.45, 4.444], [8.162, 7.665, 8.486], [3.943, 3.696, 4.388], [8.468, 7.834, 0.64], [1.25, 2.184, 0.085], [0.419, 10.413, 1.595], [2.606, 1.256, 5.279], [1.808, 5.127, 9.848], [4.997, 2.498, 7.503], [10.014, 3.871, 8.419], [0.008, 9.619, 9.728], [4.352, 6.645, 5.493], [9.992, 6.773, 6.091], [1.27, 2.75, 2.983], [6.638, 4.637, 3.812], [4.57, 9.418, 5.937], [3.693, 10.42, 8.956], [5.438, 3.014, 1.674], [1.185, 1.394, 8.255], [4.432, 5.424, 8.523], [3.215, 0.366, 1.111], [10.326, 5.367, 1.55], [7.069, 5.111, 9.912], [9.85, 7.963, 3.347], [8.861, 2.918, 2.875], [1.58, 5.783, 3.932], [7.679, 9.216, 5.485], [5.837, 8.813, 10.479], [9.25, 10.396, 7.341], [8.082, 10.29, 2.371], [5.322, 5.92, 1.619], [1.516, 9.331, 6.759], [2.141, 8.963, 4.001]], "La": [[5.219, 8.721, 2.896], [8.334, 1.998, 10.295], [6.471, 1.589, 4.847]], "N": [[5.41, 3.414, 3.407], [0.393, 5.285, 5.283], [10.251, 2.255, 3.91], [5.752, 8.026, 5.234], [1.405, 10.304, 5.083], [2.53, 1.205, 9.55], [9.855, 9.818, 2.967], [0.004, 2.39, 9.317], [0.424, 10.253, 8.023], [1.505, 1.366, 1.698], [4.118, 9.565, 10.523], [8.725, 7.616, 4.777], [2.466, 2.757, 4.27], [6.046, 4.434, 0.741], [7.241, 9.144, 1.203], [4.493, 1.743, 0.949], [8.162, 3.875, 4.32]], "O": [[6.155, 5.479, 5.352], [3.778, 5.953, 7.014], [6.15, 5.432, 8.435], [9.331, 3.877, 1.445], [3.811, 6.561, 2.356], [9.742, 0.247, 0.344], [6.544, 6.259, 2.986], [7.788, 6.667, 10.061], [3.251, 5.393, 4.619], [0.863, 6.092, 0.374], [0.986, 4.808, 8.34], [8.362, 4.119, 9.137], [9.54, 3.435, 6.79], [7.114, 9.997, 3.863], [3.294, 9.572, 7.379], [6.649, 2.543, 6.983], [4.199, 0.401, 5.036], [3.354, 8.211, 5.045], [1.97, 2.001, 6.832], [2.298, 3.634, 0.12], [8.093, 0.636, 8.436], [8.788, 6.34, 7.379], [3.288, 6.044, 9.685], [5.101, 0.894, 8.379], [0.741, 7.833, 6.546], [1.204, 9.239, 0.458], [4.223, 3.574, 8.695], [4.314, 3.179, 6.056], [1.106, 7.528, 3.508], [8.358, 8.883, 7.163], [9.407, 6.944, 1.919], [1.03, 4.638, 2.66], [6.264, 10.189, 6.361], [6.508, 8.798, 8.858], [8.952, 0.219, 5.62], [5.318, 7.293, 0.577], [7.844, 1.575, 2.245], [2.975, 9.558, 2.511], [9.346, 8.384, 9.674]], "Y": [[2.85, 7.647, 0.678], [2.175, 4.295, 6.515], [7.524, 4.512, 6.9]]}}, "run_times": ["melt and quench on the learned potential PET-MAD-S 1.6 (with VASP's single points, to correct its pressure), 6 runs (97 to 99 atoms): 5,073 to 7,346 s each on 4 vCPUs (AMD EPYC).", "r²SCAN+rVV10 relaxation in VASP, 6 runs (97 to 99 atoms): 281 to 926 s each on 16 vCPUs (AMD EPYC, Intel Xeon).", "r²SCAN response to a field in VASP, 4 runs (97 to 99 atoms): 884 to 2,112 s each on 16 vCPUs (AMD EPYC, Intel Xeon).", "r²SCAN+rVV10 force constants in VASP, 4 runs (97 to 99 atoms): 422 to 762 s each on 16 vCPUs (AMD EPYC, Intel Xeon).", "r²SCAN+rVV10 elastic constants in VASP, 6 runs (97 to 99 atoms): 545 to 1,176 s each on 16 vCPUs (AMD EPYC, Intel Xeon).", "HSE06 levels in VASP, 4 runs (97 to 99 atoms): 128 to 179 s each on 16 vCPUs (AMD EPYC, Intel Xeon).", "r²SCAN optical spectrum in VASP, 4 runs (97 to 99 atoms): 597 to 757 s each on 16 vCPUs (AMD EPYC, Intel Xeon)."]}